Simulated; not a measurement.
{"formula": "InGaP2", "space_group": "P-4m2", "property": "point defect", "of": {"defect": "P vacancy"}, "method": {"name": "r²SCAN supercell at one k-point, searched from several starting structures in PBEsol, corrected for its size, and set against HSE06's band edges, with the energies of the states that are stable or nearly so from a larger supercell of 96 atoms", "program": "VASP 6.6.1, with our DFT code for the band edges and the permittivity, and pydefect 0.10.1 for the correction", "known_error": "Seven anion vacancies' levels were 0.6 eV from measured ones on average; formation energies were 0.5 eV off for Schottky and Frenkel pairs, nearly all in halides, and a like calculation of neutral oxygen vacancies was 0.8 eV off; those tests had no larger supercell."}, "notes": ["Charges from +3 to −3 were calculated, in a supercell of 48 atoms whose images lie 10.6 Å apart. There, at one mean-value k-point, away from Γ, VASP relaxed 20 defect structures with PBEsol, and then, with r²SCAN, the best at each charge that the defect held. A relaxation stops, often at its first step in the second functional, once it is predicted to gain under 4 meV more in the first or 8 meV in the second, and that gain is counted. One that runs out of steps may have up to 50 meV left. The size correction (after Kumagai and Oba) uses a static permittivity of 12.2 to 12.3 by axis.", "The remaining notes are on the crystal's structure and ground state.", "The gap in r²SCAN is typically 20 to 30% too narrow, by our tests."], "caution": "Some of these results are doubtful; see the notes after them.", "structure": {"cell": {"a": 4.002, "c": 5.718}, "sites": [["In", "1a", 0, 0, 0], ["Ga", "1c", 0.5, 0.5, 0.5], ["P", "2g", 0, 0.5, 0.2714]], "relaxed_in": "r²SCAN", "starting_structure": "an ordered model of a disordered alloy, made by putting other elements into a structure from the Materials Project or the Crystallography Open Database and relaxing it with the learned potential PET-OMat"}, "values": {"host_band_gap_eV": 1.75, "stable_charges": null, "transition_levels": [{"charges": "+1/0", "above_valence_band_eV": 1.13, "below_conduction_band_eV": 0.63}, {"charges": "0/-1", "above_valence_band_eV": null, "below_conduction_band_eV": null}, {"charges": "-1/-2", "above_valence_band_eV": null, "below_conduction_band_eV": null}], "formation_energy_with_fermi_level_at_valence_band_top_eV": {"+3": 1.42, "+2": 1.44, "+1": 1.09, "0": 2.22, "-1": null, "-2": 4.91, "-3": 6.71}, "formation_energy_with_fermi_level_in_mid_gap_eV": null, "growth_for_these_energies": {"favours_the_defect": "most", "chemical_potentials_from_elements_at_0_K_eV": {"P": -0.76}, "in_equilibrium_with": ["the phases into which the crystal would decompose, in its place", "elemental In", "solid GaP from the Materials Project"]}, "opposite_growth": {"chemical_potentials_from_elements_at_0_K_eV": {"P": 0.0}, "in_equilibrium_with": ["the phases into which the crystal would decompose, in its place", "elemental P"], "adds_to_formation_energy_eV": 0.76}, "unpaired_electrons": {"+1": 0, "0": 1, "-1": 0, "-2": 1}}, "ground_state": {"method": "r²SCAN", "program": "our DFT code", "energy_above_hull_meV_per_atom": 29, "magnetic_order": "none"}, "notes_on_the_results": {"notes": ["Aligned by the mean electrostatic potential, HSE06's valence-band top lies 0.25 eV below r²SCAN's, and its conduction-band bottom 0.15 eV above r²SCAN's, whose gap is 1.35 eV with the supercell's settings. Unless it is said below, a deep level stays put while those edges move, so its depth changes by that edge's shift.", "With r²SCAN, VASP also relaxed the states that are stable or nearly so in a larger supercell, of 96 atoms whose images lie 14.0 Å apart, and corrected them likewise. That changed their energies by +0.06 eV at +3, +0.09 eV at +2, +0.10 eV at +1, +0.06 eV at 0, +0.31 eV at −1, −0.13 eV at −2 and +0.01 eV at −3. The results include those changes, while the structures, the relaxation that follows a capture and any other state's energy are the first cell's. Counting from the valence-band top, the first cell alone gave (+1/0) at 1.17 eV; (0/−1) at 1.34 eV; (−1/−2) at 1.54 eV; (−2/−3) at 1.66 eV. Not all of that is settled. A still larger cell might move the formation energy by up to as much again, either way.", "At a charge of +1, its 2 nearest Ga (at first 2.39 Å away) move about 0.5 Å outwards, and its 2 nearest In (at first 2.53 Å away) move about 0.4 Å inwards. At a charge of 0, with one unpaired electron and 41% of the atoms' spin on one Ga, its 2 nearest Ga (at first 2.39 Å away) move by up to 0.6 Å outwards, and its 2 nearest In (at first 2.53 Å away) move about 0.4 Å inwards. At a charge of −2, with one unpaired electron and 34% of the atoms' spin on one In and one Ga, one In atom nearby moves 1.2 Å towards the site, and then has 3 P at 2.74 to 3.02 Å, 2 Ga at 2.85 to 2.88 Å and 1 In at 3.02 Å.", "At a charge of −1 it or the atoms near it can rearrange, but the best such structure that was found misses being stable by 0.24 eV where it comes nearest: its 2 nearest Ga (at first 2.39 Å away) move about 0.3 Å inwards, and its 2 nearest In (at first 2.53 Å away) move about 0.3 Å inwards.", "These energies put the crystal 29 meV per atom above its competing phases of other formulas, which is within the functional's error, so it is taken as level with them, which narrows the chemical potentials' range or fixes them.", "The following capture's numbers are only for information, and aren't settled, since the energy of one of its two charges isn't. At a charge of −2 the defect can capture a hole from the valence-band top, which frees 1.10 eV. The atoms then move, by 14.9 amu^½ Å in mass-weighted distance, and give 0.32 eV to phonons, so the emission peaks at 0.78 eV. Of that relaxation, 0.02 eV is the correction for the cell's size, mostly for the ions' polarisation beyond it. The motion and its forces are only those within the cell. By the forces that set off that motion, the phonons' mean energy is 16 meV, and so the Huang–Rhys factor is 20. That makes the band 0.17 eV wide at half its height in the cold, and 0.31 eV at 300 K. The two states' parabolas cross 0.47 eV up, which is the classical barrier to capture without light. Any error in HSE06's gap passes into these energies. This capture is at the level (−1/−2), 1.10 eV above the valence-band top and 0.65 eV below the conduction-band bottom. That isn't among the levels above, since the state at a charge of −1 misses being stable by 0.24 eV where it comes nearest. In that state, its 2 nearest Ga (at first 2.39 Å away) move about 0.3 Å inwards, and its 2 nearest In (at first 2.53 Å away) move about 0.3 Å inwards.", "The closed shell at a charge of −1 came out unstable beside a stable open one, from whose structure it wasn't started. So a lower form or spin of it may have been missed, and its energy and levels aren't settled. That charge may be the lowest in mid-gap, so the energy there isn't settled.", "These numbers aren't settled, and are only for information. The charges that came out stable are +1, 0 and −2. With the Fermi level at the valence-band top, the formation energy came out at 3.81 eV at a charge of −1. Counted from the valence-band top, the runs put the level (0/−2) at 1.35 eV. In mid-gap the formation energy came out at 1.97 eV.", "The size correction reaches 1.7 eV in the first supercell, so the energy at a charge of −3 is less sure. Only the nearest neighbours are listed, so longer bonds may be left out.", "The remaining notes are on the crystal's structure and ground state.", "Another structure of this formula, one from Alexandria in space group I-42d, lies 17 meV per atom below the crystal."]}, "run_times": {"this_property": ["Our DFT code, r²SCAN single point (4 atoms, 96 k-points): 8 s on 4 vCPUs (Intel Xeon Platinum 8488C).", "Our DFT code, HSE06 single point with band energies (4 atoms, 245 k-points, bands at 1 k-point): 27 s on 16 vCPUs (AMD EPYC).", "Our DFT code, r²SCAN single point with band energies (4 atoms, 245 k-points, bands at 4 k-points): 6 s on 4 vCPUs (AMD EPYC).", "Our DFT code, r²SCAN DFPT Γ-point phonons, permittivity and Born charges with their ground state (4 atoms, 256 k-points, 864-point k-mesh for the density and further k-points of its own for the field's response): 58 s on 4 vCPUs (Intel Xeon 6975P-C).", "pydefect, finite-size charge corrections, 31 runs: 1 to 3 s each on 4 vCPUs (AMD EPYC), summing to 58 s.", "Its runs, timed or not, include those on the perfect crystal, and any on an element, but not those behind its hull of competing phases."]}}